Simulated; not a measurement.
{"formula": "CuP2Se", "space_group": "Pbca", "property": "point defect", "of": {"defect": "Sb on Se's site"}, "method": {"name": "r²SCAN+rVV10 supercell at one k-point, searched from several starting structures in PBEsol, corrected for its size, and set against HSE06's band edges", "program": "VASP 6.6.1, with our DFT code for the band edges and the permittivity, and pydefect 0.10.1 for the correction", "known_error": "Twenty-four acceptors' levels were 0.26 eV from measured ones on average, and mostly too deep; formation energies were 0.5 eV off for Schottky and Frenkel pairs, nearly all in halides, and a like calculation of neutral oxygen vacancies was 0.8 eV off."}, "notes": ["Charges from +3 to −1 were calculated, in a supercell of 128 atoms whose images lie 12.9 Å apart. There, at one mean-value k-point, away from Γ, VASP relaxed 15 defect structures with PBEsol, and then, with r²SCAN+rVV10, the best at each charge that the defect held. A relaxation stops, often at its first step in the second functional, once it is predicted to gain under 4 meV more in the first or 8 meV in the second, and that gain is counted. One that runs out of steps may have up to 50 meV left. The size correction (after Kumagai and Oba) uses a static permittivity of 10.3 to 14.8 by axis.", "Only the nearest neighbours are listed, so longer bonds may be left out.", "The remaining notes are on the crystal's structure and ground state.", "r²SCAN+rVV10 puts Cu's and Ag's filled d levels too high, so such a compound's gap is typically 0.6 to 1.1 eV too narrow, and can close."], "caution": "Some of these results are doubtful; see the notes after them.", "structure": {"cell": {"a": 5.596, "b": 6.492, "c": 16.638}, "sites": [["Cu", "8c", 0.1613, 0.0742, 0.1205], ["P", "8c", 0.1975, 0.7161, 0.4072], ["P", "8c", 0.1959, 0.52, 0.996], ["Se", "8c", 0.0095, 0.7447, 0.6807]], "relaxed_in": "r²SCAN+rVV10", "starting_structure": "a calculated one from the Materials Cloud three-dimensional crystals database, as copied in the data set Massive Atomic Diversity"}, "values": {"host_band_gap_eV": 1.46, "stable_charges": [0, -1], "further_charges_may_be_stable": true, "transition_levels": [{"charges": "0/-1", "above_valence_band_eV": 0.06, "below_conduction_band_eV": 1.4, "kind": "shallow acceptor"}], "formation_energy_with_fermi_level_at_valence_band_top_eV": {"0": 2.06, "-1": 2.12}, "formation_energy_with_fermi_level_in_mid_gap_eV": 1.39, "growth_for_these_energies": {"favours_the_defect": "most", "chemical_potentials_from_elements_at_0_K_eV": {"Sb": -0.45, "Se": -0.18}, "in_equilibrium_with": ["solid CuP₂ from the Materials Project", "solid Sb₂Se₃ from the Materials Project"]}}, "ground_state": {"method": "r²SCAN+rVV10", "program": "our DFT code", "energy_above_hull_meV_per_atom": 0, "magnetic_order": "none"}, "notes_on_the_results": {"notes": ["Aligned by the mean electrostatic potential, HSE06's valence-band top lies 0.44 eV below r²SCAN+rVV10's, and its conduction-band bottom 0.15 eV above r²SCAN+rVV10's, whose gap is 0.87 eV with the supercell's settings. Unless it is said below, a deep level stays put while those edges move, so its depth changes by that edge's shift.", "The level (0/−1) is shallow: no deeper state of its hole was found by a search that began in PBEsol, and a hydrogen-like model with a calculated band mass of 0.66 free-electron masses binds it by roughly 0.059 eV.", "At a charge of −1, it has 1 P at 2.54 Å, 2 Cu at 2.56 Å and 1 Se at 2.67 Å, where Se had 1 P at 2.29 Å and 2 Cu at 2.40 to 2.45 Å, and one Se atom has moved 0.8 Å towards the defect's site.", "These further numbers aren't settled. A state at a charge of +1 isn't counted, since a carrier is too loosely held for this method to be trusted on its energy. If it is counted, then by r²SCAN+rVV10's own states, at +1, 0 and −1, (+1/0) lies 0.05 eV above the valence-band top. A carrier in a wide orbital is counted from its band edge there, and moves with it from r²SCAN to HSE06. The energy of so spread a hole depends on the cell. At its one k-point, the perfect crystal's highest filled level lies 0.22 eV below the valence-band top."]}, "run_times": {"this_property": ["Our DFT code, r²SCAN single point (32 atoms, 18 k-points): 38 s on 4 vCPUs (Intel Xeon).", "Our DFT code, r²SCAN single point (32 atoms, 72 k-points): 14 s on 16 vCPUs (AMD EPYC).", "Our DFT code, r²SCAN single point with band energies, 3 runs (32 atoms, 40 k-points): from 19 s (bands at 23 k-points) to 37 s (bands at 79 k-points) on 16 vCPUs (AMD EPYC), summing to 80 s.", "Our DFT code, HSE06 single point with band energies (32 atoms, 30 k-points, bands at 4 k-points): 69 min on 32 vCPUs (AMD EPYC).", "Our DFT code, r²SCAN single point with band energies (32 atoms, 36 k-points, bands at 4 k-points): 17 s on 16 vCPUs (AMD EPYC).", "Our DFT code, r²SCAN DFPT Γ-point phonons, permittivity and Born charges with their ground state (32 atoms, 40 k-points, further k-points of its own for the field's response): 4.0 min on 16 vCPUs (AMD EPYC).", "pydefect, finite-size charge corrections, 15 runs: 2 to 3 s each on 4 vCPUs (AMD EPYC), summing to 36 s.", "Its runs, timed or not, include those on the perfect crystal, and any on an element, but not those behind its hull of competing phases."]}}